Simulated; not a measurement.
{"formula": "CrMn5Co2", "space_group": "I4/mmm", "property": "electric field gradients and quadrupole couplings", "method": {"name": "r²SCAN", "program": "dft", "known_error": "In our tests on 74 crystals, none a known magnet or with a U, 83 quadrupole couplings lay typically 10% from the measured ones, but small ones can be far off, and in four salts with nearly degenerate d orbitals Fe's Mössbauer splittings were mostly 1.6 to 3 times too large."}, "notes": ["The gradients are for atoms at rest. Vzz is the tensor's principal value of largest size. A coupling is the size of eQVzz/h, for the isotope's tabulated quadrupole moment Q (Stone, IAEA, INDC(NDS)-0833, 2021). A site's number counts its element's sites in the structure's order.", "The gradients are those of the magnetic state, whose order, uneven filling of the orbitals or slight distortion can give a site a gradient or an asymmetry that the structure's symmetry forbids. Where it makes a site's atoms differ, the largest is given. An NQR line leaves out the hyperfine field of that order, which would split it.", "The remaining notes are on the crystal's structure and ground state.", "r²SCAN puts the magnetic metals Cr, Fe and Co too low in energy beside many of their compounds, so one that has been made can seem unstable, most of all where that element is among its competing phases.", "r²SCAN can give a metal moments that are too large, or that the real one lacks, and can choose the wrong order.", "r²SCAN's large moments on Mn made several metals' volumes over 5% too large in our tests."], "caution": "Some of these results are doubtful; see the notes after them.", "structure": {"cell": {"a": 5.705, "c": 6.292}, "sites": [["Cr", "2a", 0, 0, 0], ["Mn", "2b", 0, 0, 0.5], ["Mn", "8f", 0.25, 0.25, 0.25], ["Co", "4c", 0, 0.5, 0]], "relaxed_in": "r²SCAN", "starting_structure": "a calculated one from the Alexandria database"}, "values": {"sites": {"Cr": {"Vzz_1e21_V_per_m2": 1.29, "asymmetry": 0.0, "isotope": "53Cr", "quadrupole_coupling_size_MHz": 4.67, "highest_NQR_line_MHz": 2.34}, "Mn1": {"Vzz_1e21_V_per_m2": 0.1, "asymmetry": 0.0, "isotope": "55Mn", "quadrupole_coupling_size_MHz": 0.763, "highest_NQR_line_MHz": 0.229}, "Mn2": {"Vzz_1e21_V_per_m2": 2.66, "asymmetry": 0.95, "isotope": "55Mn", "quadrupole_coupling_size_MHz": 21.2, "highest_NQR_line_MHz": 5.66}, "Co": {"Vzz_1e21_V_per_m2": 1.75, "asymmetry": 0.53, "Vzz_axis": "at right angles to c (towards a neighbouring Mn)", "isotope": "59Co", "quadrupole_coupling_size_MHz": 17.8, "highest_NQR_line_MHz": 3.7}}}, "ground_state": {"method": "r²SCAN", "program": "dft", "energy_above_hull_meV_per_atom": 39, "magnetic_order": "ferrimagnetic"}, "notes_on_the_results": {"notes": ["By Löwdin's projections, Co's d orbitals hold 7.87 electrons, and dxy + dx²−y² − (dxz + dyz)/2 − dz² is +0.02, with z along the axis of Vzz. These counts move charge from anions to cations, so they compare only between sites with like neighbours, and to about 0.03 electron. A positive imbalance makes Vzz more positive, but uneven p orbitals, which aren't counted, often outweigh it.", "At Cr, Mn1 and Mn2, a coarser mesh of k-points may change the gradient by up to a quarter, or by 0.04 × 10²¹ V/m² where it is small.", "Where the asymmetry is near 1, Vzz's sign and axis say little."]}, "run_times": {"this_property": ["r²SCAN single point with electric field gradients, 2 runs (8 atoms, spin-polarised): 35 s (2,000 k-points) and 65 s (16×16×16 k-mesh) on 16 vCPUs (AMD EPYC).", "r²SCAN single point (8 atoms, 864 k-points, spin-polarised): 87 s on 4 vCPUs (AMD EPYC).", "Together these used 32 vCPU-minutes."]}}